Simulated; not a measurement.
{"formula": "Ba2Si2O5(OH)2·H2O", "space_group": "Fdd2", "property": "relaxed structure and formation energy", "method": {"name": "r²SCAN", "program": "dft", "known_error": "On oxides and halides in our tests, it missed measured formation enthalpies by 0.07 eV per atom and volumes by 1% on average. Its competing phases and elements may have used any of our builds. Put on one zero, their energies agreed within 0.13 meV per atom in nine of ten, but about one magnetic run in fifty ended in another state."}, "notes": ["A learned potential took the relaxation's first steps, and DFT finished it. No distortion of lower symmetry was looked for, except any that an order of spins or orbitals brings, so the crystal may be unstable against one.", "The hull is built from a list of measured and predicted phases of these elements, in the same method. Most of those were relaxed by a learned potential and then loosely by DFT, which in a few left the potential's cell as it was.", "The formation energy leaves out zero-point energy, which matters with so much hydrogen.", "A label such as H1 counts that element's sites, in the structure's order.", "The gap in r²SCAN is typically 20 to 30% too narrow, by our tests."], "values": {"formation_energy_eV_per_atom": -2.417, "energy_above_hull_meV_per_atom": 2, "cohesive_energy_eV_per_atom": 5.26, "band_gap_eV": 5.48, "gap_is_direct": true, "least_direct_gap_eV": 5.48, "density_g_per_cm3": 3.7, "volume_Å3_per_atom": 13.0, "magnetic_order": "none", "dimensions_of_bonding": 3, "is_polar": true, "nearest_neighbours_Å": {"H–O": 0.99, "Si–O": 1.6, "Ba–O": 2.62}, "neighbours": {"Ba": "8 O at 2.62 to 3.07 Å", "H1 and H2": "1 O at 0.99 to 1.02 Å, facing 1 O at 1.55 to 1.71 Å (O–H···O 177 to 179°)", "Si": "4 O at 1.60 to 1.67 Å [SiO₄ tetrahedron, angles 104 to 116°]", "O1": "2 Si at 1.66 Å (172° apart) and 2 Ba at 3.07 Å", "O2": "2 H at 0.99 Å (103° apart) and 2 Ba at 3.07 Å (Ba–O–Ba 121°)", "O3": "1 H at 1.55 Å (bonded to another atom), 1 Si at 1.61 Å and 2 Ba at 2.68 and 2.77 Å", "O4": "1 H at 1.02 Å, 1 Si at 1.67 Å and 2 Ba at 2.71 and 2.90 Å", "O5": "1 Si at 1.60 Å and 2 Ba at 2.62 and 2.74 Å"}, "shortest_distances_of_other_pairs_Å": {"Si–Si": 3.31, "Ba–Si": 3.47}, "lowest_mixture_of_other_formulas": [{"formula": "BaSiO3", "space_group": "C2/c", "share_of_atoms": 0.625, "formation_energy_eV_per_atom": -3.243, "structure_is_from": "the Materials Project"}, {"formula": "H2O", "space_group": "Cmc2_1", "share_of_atoms": 0.375, "formation_energy_eV_per_atom": -1.045, "structure_is_from": "the Materials Project"}], "energy_above_that_mixture_meV_per_atom": 2}, "structure": {"cell": {"a": 12.354, "b": 21.265, "c": 6.334}, "sites": [["Ba", "16b", 0.0745, 0.1764, 0], ["H", "16b", 0.0306, 0.3293, 0.9676], ["H", "16b", 0.0396, 0.0283, 0.087], ["Si", "16b", 0.0734, 0.0652, 0.4935], ["O", "8a", 0, 0, 0.5115], ["O", "8a", 0, 0, 0.9893], ["O", "16b", 0.0145, 0.1208, 0.622], ["O", "16b", 0.0601, 0.2968, 0.8634], ["O", "16b", 0.1026, 0.08, 0.2522]], "relaxed_in": "r²SCAN", "before_relaxation": {"source": "a guess, made by putting other elements into another crystal's structure, and relaxing or resizing it with learned potentials", "space_group": "Fdd2", "cell": {"a": 12.314, "b": 21.178, "c": 6.403}, "sites": [["Ba", "16b", 0.0729, 0.1766, 0], ["H", "16b", 0.0309, 0.3301, 0.966], ["H", "16b", 0.038, 0.029, 0.0887], ["Si", "16b", 0.0725, 0.0658, 0.4936], ["O", "8a", 0, 0, 0.5133], ["O", "8a", 0, 0, 0.9912], ["O", "16b", 0.0132, 0.1212, 0.6222], ["O", "16b", 0.0598, 0.2978, 0.8602], ["O", "16b", 0.1004, 0.0807, 0.2544]]}}, "notes_on_the_results": {"notes": ["Through its 8 O, Ba shares edges with 3 Ba and 3 Si, and corners with 2 Ba and 2 Si. Through its 4 O, Si shares edges with 3 Ba, and corners with 2 Ba and 1 Si (Si–O–Si 172°).", "The formation energy is relative to bcc Ba, H₂ molecules, diamond Si and O₂ molecules.", "Another structure of this formula, one from our own calculations in space group Fdd2 too, lies 2 meV per atom above the crystal, which counts as a tie, and its volume is about 6% smaller.", "The relaxed crystal is itself among the listed phases, one built by analogy with a form of CaH₂SiO₄.", "No moments survive from a start with parallel spins.", "The band gap is direct, at Γ."]}, "run_times": {"relaxation_and_ground_state": ["The learned potential PET-MAD, first guess at the structure, which DFT may not use (32 atoms): 14 s on 4 vCPUs (AMD EPYC).", "r²SCAN single point (32 atoms, 24 k-points, spin-polarised): 40 s on 4 vCPUs (Intel Xeon).", "r²SCAN single point (32 atoms, 96 k-points): 13 s on 16 vCPUs (AMD EPYC).", "r²SCAN relaxation (32 atoms, 24 k-points, 6 steps): 14 s on 16 vCPUs (Intel Xeon).", "r²SCAN single point with band energies (32 atoms, 24 k-points, bands at 46 k-points): 31 s on 16 vCPUs (Intel Xeon).", "r²SCAN single point with band energies (32 atoms, 24 k-points, bands at 4 k-points): 31 s on 4 vCPUs (Intel Xeon).", "Together these used 21 vCPU-minutes."]}}